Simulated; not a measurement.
{"formula": "AlSe", "space_group": "C2/m", "property": "orbital make-up of the electronic states", "method": {"name": "r²SCAN+rVV10, with Löwdin's projections of the states", "program": "our DFT code", "known_error": "In our tests on 61 crystals, our DFT code and VASP agreed within 0.05 eV on a centre and 1 point on a share nine times in ten, but another choice of orbitals often changes a share by 10 to 60% of itself, and typically moves a centre by 0.1 eV, or by 0.3 for an early metal's d and 0.7 for a metal's p."}, "notes": ["Our DFT code projects the states on free atoms' orbitals, made orthogonal by Löwdin's method, and our own script averages over energy, so counts and shares are approximate.", "A shell's centre is the mean energy of the middle 80% of its filled states, over all its element's atoms, and its marks are the means around their 10% and 90% points. Its count includes its share of the bonds, so a formally empty shell has one too.", "Energies are from the valence-band top, and states are counted down to −17 eV. A shell may have gaps between its marks, so its centre is a mean and needn't be a level. Weight in a distant band can pull a mark far out, and the centre too.", "The shares of the highest filled and the lowest empty state are means over any states that are degenerate with them. Those within 0.3 eV can differ, since a flatter band nearby can outweigh that state.", "The rest of the states lies in shells that aren't named, such as most elements' outer s, or in no orbital, as between the atoms.", "These states are calculated without spin–orbit coupling, which would split Se 4p.", "The remaining notes are on the crystal's structure and ground state.", "The gap in r²SCAN+rVV10 is typically 20 to 30% too narrow, by our tests."], "caution": "The crystal's structure or ground state is in some doubt; see the notes after the results.", "structure": {"cell": {"a": 10.19, "b": 3.758, "c": 5.689, "beta": 105.99}, "sites": [["Al", "4i", 0.1154, 0, 0.4487], ["Se", "4i", 0.33, 0, 0.7854]], "relaxed_in": "r²SCAN+rVV10", "starting_structure": "a calculated one from the Alexandria database"}, "values": {"filled_shells": {"Al 3p": {"electrons_per_atom": 1.7, "centre_eV": null, "lower_mark_eV": null, "upper_mark_eV": -1.3}, "Se 4p": {"electrons_per_atom": 4.5, "centre_eV": -3.33, "lower_mark_eV": -5.9, "upper_mark_eV": -1.6}}, "shares_within_0.3_eV_of_the_valence_band_top_percent": {"Se 4p": 60, "Al 3p": 29, "the rest": 11}, "shares_within_0.3_eV_of_the_conduction_band_bottom_percent": {"Al 3p": 63, "Se 4p": 12, "the rest": 25}, "shares_of_the_highest_filled_state_percent": {"Se 4p": 64, "Al 3p": 26, "the rest": 10}, "shares_of_the_lowest_empty_state_percent": {"Al 3p": 70, "Se 4p": 1, "the rest": 28}}, "ground_state": {"method": "r²SCAN+rVV10", "program": "our DFT code", "energy_above_hull_meV_per_atom": 71, "magnetic_order": "none"}, "notes_on_the_results": {"notes": ["Part of Al 3p lies far down, among the s bands, which pull its lower mark down to −13.7 eV, and can pull its centre too, which comes out at −4.81 eV, so neither is given as a value.", "The remaining notes are on the crystal's structure and ground state.", "The crystal's relaxation moved far from the starting structure.", "Another structure of this formula, one built by analogy with a form of GaSe, in space group R3m, lies 59 meV per atom below the crystal."]}, "run_times": {"this_property": ["Our DFT code, r²SCAN+rVV10 single point with density of states (4 atoms, 245 k-points, 2,560-point k-mesh for the density of states): 11 s on 16 vCPUs (AMD EPYC)."]}}